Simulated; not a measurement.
{"formula": "PrCuS2", "space_group": "P2_1/c", "property": "refractive index and optical absorption", "method": {"name": "r²SCAN by independent particles, moved to HSE06's gap, without excitons, local fields, phonons or spin–orbit coupling", "program": "our DFT code"}, "notes": ["The 4f electrons of Pr are held in the core, so every transition from or to them is missing, and the real crystal can absorb light below these onsets.", "The onsets share the error of HSE06's gap. In our tests on 80 compounds of Cu or Ag, HSE06 missed the measured gap by 0.35 eV on average, and was usually too narrow.", "The remaining notes are on the crystal's structure and ground state.", "Pr is calculated as trivalent, with its 4f electrons held in the core, so their moment and levels are left out. Its PAW file is pslibrary's, regenerated with an added f projector that was set by agreement with VASP.", "r²SCAN puts Cu's and Ag's filled d levels too high, so such a compound's gap is typically 0.6 to 1.1 eV too narrow, and can close."], "caution": "Some of these results are doubtful; see the notes after them.", "structure": {"cell": {"a": 6.564, "b": 7.242, "c": 6.899, "beta": 97.8}, "sites": [["Pr", "4e", 0.1906, 0.052, 0.3013], ["Cu", "4e", 0.4243, 0.66, 0.4468], ["S", "4e", 0.0886, 0.7253, 0.4983], ["S", "4e", 0.4136, 0.1157, 0.725]], "relaxed_in": "r²SCAN", "starting_structure": "a measured one from the Crystallography Open Database"}, "values": {"refractive_index_at_long_wavelengths": 2.79, "electronic_permittivity": 7.8, "refractive_index_at_589_nm": 3.17, "refractive_index_at_589_nm_by_polarisation": {"along a": 3.02, "perpendicular to the ab plane": 3.23, "along b": 3.26}, "birefringence_at_long_wavelengths": 0.111, "birefringence_at_589_nm": 0.239, "abbe_number": null, "onset_of_direct_absorption_at_1_per_μm_eV": 2.12, "onset_above_band_gap_eV": 0.07, "onset_of_direct_absorption_at_10_per_μm_eV": 2.78, "direct_absorption_at_589_nm_per_μm": 0.87, "efficiency_of_an_ideal_solar_cell_0.5_μm_thick_by_direct_absorption_percent": 19.5}, "ground_state": {"method": "r²SCAN", "program": "our DFT code", "energy_above_hull_meV_per_atom": 0, "magnetic_order_without_4f_moments": "none"}, "notes_on_the_results": {"notes": ["Every transition is moved up by 0.69 eV, which makes the least direct gap 2.05 eV, as in HSE06. That is also its band gap.", "The transition across r²SCAN's least direct gap, at Γ, is allowed: its Kane energy 2|p|²/m is 1.07 eV, as a mean over polarisations.", "Some polarisation reaches 1 per μm at 2.06 eV, and at 2.63 eV all of them do, a spread of 0.57 eV. The first polarisation lies at 32° from c and the last at 24° from a, 89° apart.", "Up to 9 eV, the mean ε₂, smoothed, has peaks of 8.0 at 3.6 eV and 8.8 at 7.0 eV.", "Light of 589 nm lies above the direct gap, so the index there is the real part of a complex one, which we haven't tested and which can change fast with the wavelength. The mean index rises by 0.2906 from 656 to 486 nm, for an Abbe number of 7.5, which doesn't count, since the crystal absorbs at or near those wavelengths.", "Sunlight (AM1.5G) offers 13.5 mA/cm² above the band gap of 2.05 eV, of which a film 500 nm thick on a mirror, with no reflection at its front, absorbs 12.1. With only the radiative loss of a perfect absorber with that gap, a film's efficiency would be 19.5%."], "on_the_method": {"known_error": "We have no test with 4f electrons held in the core, and in our tests on 54 other crystals with direct gaps over 1.2 eV, it missed the refractive index measured below the gap by 3% on average."}}, "run_times": {"this_property": ["Our DFT code, HSE06 single point with band energies (16 atoms, 54 k-points, bands at 4 k-points): 4.3 min on 16 vCPUs (AMD EPYC).", "Our DFT code, r²SCAN single point with independent-particle optics, 2 runs (16 atoms, 60 k-points): 30 s (1 k-point for the optics, 43 empty bands) and 8.2 min (83 empty bands) on 4 vCPUs (AMD EPYC).", "Together these used 1.7 vCPU-hours."]}}